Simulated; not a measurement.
{"formula": "BaAl", "space_group": "P6_3/mmc", "property": "orbital make-up of the electronic states", "method": {"name": "r²SCAN+rVV10, with Löwdin's projections of the states", "program": "our DFT code", "known_error": "In our tests on 61 crystals, our DFT code and VASP agreed within 0.05 eV on a centre and 1 point on a share nine times in ten, but another choice of orbitals often changes a share by 10 to 60% of itself, and typically moves a centre by 0.1 eV, or by 0.3 for an early metal's d and 0.7 for a metal's p."}, "notes": ["Our DFT code projects the states on free atoms' orbitals, made orthogonal by Löwdin's method, and our own script averages over energy, so counts and shares are approximate.", "A shell's centre is the mean energy of the middle 80% of its filled states, over all its element's atoms, and its marks are the means around their 10% and 90% points. Its count includes its share of the bonds, so a formally empty shell has one too.", "Energies are from the Fermi level, and states are counted down to −17 eV. A shell may have gaps between its marks, so its centre is a mean and needn't be a level. Weight in a distant band can pull a mark far out, and the centre too.", "Densities of states are of both spins, and are converged to about 5%, except beside narrow peaks and in dips. Those at the Fermi level are averaged over about 0.1 eV, so beside a steep edge they take in its tail.", "The rest of the states lies in shells that aren't named, such as most elements' outer s, or in no orbital, as between the atoms. Most metals' empty p shells aren't projected on, so their neighbours' counts and shares take in part of that weight.", "The empty d shell of Ba is projected on for the shares, and not for the counts.", "The d shell of Ba is wide enough to take in part of the neighbours' states, so its weight at the Fermi level can be too high.", "These states are calculated without spin–orbit coupling, which would split Ba 5p."], "values": {"filled_shells": {"Ba 5p": {"electrons_per_atom": 6.0, "centre_eV": -14.26, "lower_mark_eV": -14.4, "upper_mark_eV": -14.2}, "Al 3p": {"electrons_per_atom": 2.8, "centre_eV": -1.78, "lower_mark_eV": -5.8, "upper_mark_eV": -0.3}}, "states_at_the_fermi_level_per_eV_per_atom": 0.32, "mean_states_per_eV_per_atom_in_ranges_from_the_fermi_level": {"−1.5 to 0 eV": 0.78, "−0.3 to 0 eV": 0.71, "0 to 0.3 eV": 0.64, "0 to 1.5 eV": 0.93}, "shares_at_the_fermi_level_percent": {"Ba 5d": 54, "Al 3p": 28, "the rest": 18}, "states_at_the_fermi_level_per_eV_per_atom_of_its_element": {"Ba 5d": 0.34, "Al 3p": 0.18}}, "structure": {"cell": {"a": 4.57, "c": 18.5}, "sites": [["Ba", "4f", "1/3", "2/3", 0.6183], ["Al", "2b", 0, 0, 0.25], ["Al", "2c", "1/3", "2/3", 0.25]], "relaxed_in": "r²SCAN+rVV10", "starting_structure": "a calculated one from the Alexandria database"}, "ground_state": {"method": "r²SCAN+rVV10", "program": "our DFT code", "energy_above_hull_meV_per_atom": 28, "magnetic_order": "none"}, "notes_on_the_results": {"notes": ["Within 1.5 eV of the Fermi level the density of states, per eV and atom and averaged over about 0.1 eV, is highest (1.43) at +0.40 eV. It stays above half of that from +0.18 to +1.43 eV. Within 1.5 eV of the Fermi level it is lowest (0.28) at +0.05 eV."]}, "run_times": {"this_property": ["Our DFT code, r²SCAN+rVV10 single point with density of states, 2 runs (8 atoms, 243 k-points, 1,156-point k-mesh for the density of states): 12 to 17 s each on 16 vCPUs (AMD EPYC).", "Of these, the runs added for the analysis of the shells (methods run: r²SCAN+rVV10) used 3.2 vCPU-minutes.", "Of these, the runs added for the analysis of the Fermi level (methods run: r²SCAN+rVV10) used 4.5 vCPU-minutes.", "A calculation may also rest on runs that weren't added for it."]}}